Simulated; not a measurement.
{"formula": "SbNS2F6", "space_group": "C2/m", "property": "refractive index and optical absorption", "method": {"name": "r²SCAN+rVV10 by independent particles, moved to HSE06's gap, without excitons, local fields, phonons or spin–orbit coupling", "program": "dft", "known_error": "In our tests on three crystals of molecules or rare-gas atoms the refractive index was 6 to 9% too high, partly because their relaxed cells are denser than the measured ones."}, "notes": ["If p, d or f levels of Sb form a band edge, spin–orbit coupling mixes them, which can shrink the spread between polarisations.", "The onsets rest on HSE06's gap, which is too narrow in such crystals, and leave out excitons, which lower a real edge and so take back much of that error, or reverse it. In our two tests, that gap lay 0.3 and 0.4 eV above the measured edge of absorption.", "Coordinates of k are in the reciprocal axes of the conventional cell.", "The remaining notes are on the crystal's structure and ground state.", "In a crystal of molecules, the gap in r²SCAN+rVV10 was typically 35 to 45% narrower than by G₀W₀ in our tests."], "values": {"refractive_index_at_long_wavelengths": 1.85, "electronic_permittivity": 3.61, "refractive_index_at_589_nm": 1.97, "refractive_index_at_589_nm_by_polarisation": {"at 26° from c": 1.54, "along b": 1.54, "at 26° from a": 2.83}, "birefringence_at_long_wavelengths": 0.967, "birefringence_at_589_nm": 1.29, "abbe_number": 7.9, "onset_of_direct_absorption_at_1_per_μm_eV": 3.45, "onset_above_band_gap_eV": 0.02, "onset_of_direct_absorption_at_10_per_μm_eV": 3.52, "direct_absorption_at_589_nm_per_μm": 0, "efficiency_of_an_ideal_solar_cell_0.5_μm_thick_by_direct_absorption_percent": 1.5}, "structure": {"cell": {"a": 9.552, "b": 6.408, "c": 5.233, "beta": 90.51}, "sites": [["Sb", "2a", 0, 0, 0], ["N", "2d", 0, 0.5, 0.5], ["S", "4i", 0.3604, 0, 0.3705], ["F", "4i", 0.1092, 0, 0.7], ["F", "8j", 0.1181, 0.2087, 0.142]], "relaxed_in": "r²SCAN+rVV10", "starting_structure": "a calculated one from the Materials Project"}, "ground_state": {"method": "r²SCAN+rVV10", "program": "dft", "energy_above_hull_meV_per_atom": 68, "magnetic_order": "none"}, "notes_on_the_results": {"notes": ["Every transition is moved up by 0.70 eV, which makes the least direct gap 3.45 eV, as in HSE06. The band gap in HSE06 is 3.43 eV, and without phonons nothing is absorbed between the two.", "The transition across r²SCAN+rVV10's least direct gap, at the zone-boundary point k = (1, 0, 0), is allowed: its Kane energy 2|p|²/m is 1.72 eV, as a mean over polarisations.", "Some polarisation reaches 1 per μm at 3.45 eV, but from 4.32 to 5.23 eV none does, and only at 5.29 eV do they all. The first polarisation lies at 24° from a and the last at 12° from a, 12° apart. In between, the strongest absorption falls back to 0.00 per μm, at 4.46 eV.", "Up to 10 eV, the mean ε₂, smoothed by 0.1 eV, has peaks of 12 at 3.7 eV, 1.1 at 6.3 eV, 1.8 at 8.6 eV and 1.6 at 9.8 eV.", "The mean indices, the absorption, its onsets and the efficiency are from n and k averaged over the three principal polarisations, whose permittivities are the eigenvalues of the complex tensor. The electronic permittivity is the mean of those eigenvalues in the static limit, and so needn't be the mean index squared.", "At photon energies where a polarisation has a negative ε₁ and an ε₂ under 0.05, it reflects light and hardly absorbs it, so its k counts as zero in the absorption, the onsets and the efficiency."]}, "run_times": {"this_property": ["HSE06 single point with band energies (10 atoms, 75 k-points, bands at 6 k-points): 14 s on 16 vCPUs (Intel Xeon).", "r²SCAN+rVV10 single point with independent-particle optics (10 atoms, 96 k-points, 24-point k-mesh for the optics, 71 bands, k·p interpolation between the k-points): 31 s on 4 vCPUs (Intel Xeon).", "r²SCAN+rVV10 single point with independent-particle optics (10 atoms, 96 k-points, 1 k-point for the optics, 18 empty bands): 13 s on 4 vCPUs (AMD EPYC).", "Together these used 6.7 vCPU-minutes."]}}